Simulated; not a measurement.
{"step": "Ru(dmbd)(CO)3* → Ru(CH3C(CH2)C(CH2)CH2)(CO)3* + H*", "covered_by": "O*, 10 in the cell, or 5.9 a nm²", "abbreviations": {"dmbd": "2,3-dimethylbutadiene, C6H10"}, "face": "Ru(10-15)", "about": "Part of a network of reactions for the thermal atomic layer deposition of Ru on itself. The slab was cut from the crystal at rev-vdW-DF2's lattice (a = 2.711, c = 4.276 Å), and is 7.2 Å thick, with its lowest 50% of atoms held. It has narrow (0001) terraces, between steps of both close-packed sorts. In rev-vdW-DF2's tests of this slab with Cl, CO and an adatom, a finer k-mesh than the energies' moved an energy of adsorption by up to 0.01 eV (0.6%), a wider cell (where the site was the same) by 0.01 eV (0.6%), and more held layers by 0.13 eV (7.0%), where the percentages are of those energies' mean size.", "method": "Plane-wave PAW DFT in our DFT code. rev-vdW-DF2 made the structures and vibrations, from starts that learned potentials proposed, and r²SCAN+rVV10, optB88-vdW and RPBE are single points on those structures. optB88-vdW is close kin to rev-vdW-DF2, so their agreement shows little. RPBE has no dispersion, so it binds large fragments too weakly, to the slab and to each other. A star marks what is adsorbed. Energies are electronic, with no zero-point energy unless they say so. PET-MAD ran with D3 dispersion. The slab is Ru100, with its lowest 50 atoms held, in a cell of 1.69 nm² by 25 Å, with a dipole correction. Its k-mesh is 2×2 shifted for structures and 2×2 shifted for energies, which are extrapolated from a Gaussian smearing of 0.2 eV. Each energy had a search for lower electronic states. rev-vdW-DF2's also tested for a magnet, and the other methods have spin only where it found one. In a bond or a structure the slab's atoms are marked (s) and the layer's (l), and z is from the slab's highest atom under the layer alone. Atoms count as bonded within 1.22 times the sum of their covalent radii plus 0.1 Å, and hollows of different stacking aren't told apart. Wavenumbers are with the slab held still, so by the reduced mass the stretch of a bond to one of its atoms is too low, by up to about half where that atom is much the lighter. The layer is held still too, so the stretch of a heavy atom's bond to one of its light atoms can be several times too low. The layer's copies are spectators, and whatever the equation names is added to them. Every structure has that same count, which stay whole on the slab but are arranged anew, and its energy is taken against the layer alone, as its own search arranged it, which needn't be the lowest way. What is added can squeeze the spectators into the rest of a small cell, which can cost more than on a wide face at this coverage. Only a metal atom that is added, bare or in a complex, may bond to spectators, and not if one of its ligands is their like. Any other bond to one counts as another species, and so as another step. Whether such a layer would form, or last at a process's temperature, isn't tested here. Each reactant and product is at its lowest found, in a cell of its own with the whole layer. But Ru(dmbd)(CO)3* was sought by landing the free molecule, so a lower form may lie behind a barrier. A path may pass through such a form, and the values still count from the given one.", "the_layer_alone_in_rev-vdW-DF2": {"copies_by_their_bonds": {"O to 3 Ru": 8, "O to 2 Ru": 2}}, "search": "The learned potential PET-MAD began 18 scans and 40 guesses with the bonds half made, tried tops in 64 further arrangements of the spectators, and refined the lowest. A further search put DFT's top on the clean face among the spectators. DFT tried only the lowest few paths, and a lower one may exist. Moves between sites, of the spectators too, are taken to be faster than the step.", "known_errors": ["Against 15 barriers of small molecules on Ru, Rh, Ir and NiAl, derived from measurements (three are those of functionals that match molecular beams, one of them RPBE), the mean absolute error was 0.41 eV (46% of the mean size) in rev-vdW-DF2, 0.50 (55%) in r²SCAN+rVV10, 0.35 (39%) in optB88-vdW and 0.16 (18%) in RPBE. On average rev-vdW-DF2 put the 7 from the gas 0.56 eV (77%) too low, the 5 splittings on the surface 0.29 eV (31%) too low and the 3 recombinations 0.28 eV (22%) too high. In rev-vdW-DF2, 29 differences between them of over 0.2 eV (0.87 on average) were 58% off, and 86% had the right sign. So rev-vdW-DF2 missed our pass mark (0.2 eV and 25%, with differences under 50% off and 85% right in sign). RPBE met it. Trends between faces are barely tested. No measured case had a halogen, a precursor or a large ligand, or was on Mo or a silicide.", "In all 26 whole reactions that were checked against tabulated enthalpies (of metal halides, carbonyls and RuO₄), all four methods put the way from the gaseous precursor to the film too far uphill, by a mean 1.6 to 1.9 eV a molecule (47% to 57% of the mean size). Their spread doesn't show this error, and how it's shared among the steps is unknown.", "That check is of clean faces. Among spectators only two values were checked, water's binding among O on Ru and CO's barrier to burning among O on Rh (with 0.44 of a layer, against the measured 0.5), and the mean absolute error was 0.18 eV (20% of the mean size) in rev-vdW-DF2, 0.33 (37%) in r²SCAN+rVV10, 0.18 (21%) in optB88-vdW and 0.27 (30%) in RPBE. These are too few for a pass.", "A lower arrangement may exist. A fragment that is no step's reactant has seldom had such a start.", "Of 161 random states and tops on covered faces, a search twice as long from another seed found one lower by over 0.1 eV for 29 (18%), by 1.12 eV at most, and only a higher one for 25. It found one for 1 of the 2 that had none.", "In 14 random cases with no spin in the narrower cells, VASP's r²SCAN+rVV10 gave the saddles' heights over their two ends within 0.008 eV of this program's on average (1.0% of their mean size), and 0.04 eV at worst."], "outcome": "The top is a saddle that was converged on DFT's forces, with a negative curvature along its mode. DFT relaxations from its two sides gave the structures before and after it. Those could stop at 0.05 eV/Å, so either may be a shelf and no true minimum.", "top_above_the_reactants_eV": {"covered": {"rev-vdW-DF2": 1.14, "r²SCAN+rVV10": 1.23, "optB88-vdW": 1.29, "RPBE": 1.48, "range": "0.34 eV, 26% of their mean size (0.15 eV without RPBE)"}, "clean": {"rev-vdW-DF2": 0.42, "r²SCAN+rVV10": 0.39, "optB88-vdW": 0.55, "RPBE": 0.64}}, "top_above_the_free_molecule_eV": {"covered": {"rev-vdW-DF2": -2.09, "r²SCAN+rVV10": -2.61, "optB88-vdW": -1.84, "RPBE": 1.24, "range": "3.85 eV, 198% of their mean size (0.77 eV without RPBE)", "signs": "differ, but only by RPBE's"}, "clean": {"rev-vdW-DF2": -4.43, "r²SCAN+rVV10": -5.2, "optB88-vdW": -4.12, "RPBE": -1.25}}, "rise_of_the_top_from_the_clean_face_eV": {"rev-vdW-DF2": 2.34, "r²SCAN+rVV10": 2.59, "optB88-vdW": 2.28, "RPBE": 2.49, "range": "0.31 eV, 13% of their mean size (0.31 eV without RPBE)", "signs": "agree"}, "entrance": "PET-MAD pressed the molecule through the layer onto the slab and lifted it off in several ways, and DFT relaxed only the highest point of the lowest one or two, with the height of its centre held and springs that keep its bonds from stretching far, which can raise it. A point whose layer then moved by over 0.8 Å is passed over, so the easiest way in may be lower. It lay 2.5 Å from the slab, and at -0.66 eV against the free molecule in rev-vdW-DF2. So no clear barrier over the gas was seen, but the potential may hide one further in. The layer moved by up to 0.3 Å in that relaxation, so a point further in may lie higher.", "rates": {"about": "By transition-state theory, at kT/h over the highest in free energy of the top and the two sides, with no tunnelling, diffusion or count of equivalent paths. Where two fragments meet, a constant is per site, and is to be multiplied by both coverages. The adsorbate's atoms vibrate harmonically on a rigid slab, with imaginary modes and those under 50 cm⁻¹ raised to that, which understates the entropy of what is loosely bound. They leave out the layer's own vibrations and the entropy of its arrangements. The products apart have no energy here, so no rise to them is counted.", "°C": [200, 300, 400], "forward": {"rev-vdW-DF2_zero_point_change_to_the_top_eV": -0.17, "rev-vdW-DF2_prefactor_over_the_top_at_300_°C_per_s": "2.4e+12", "log10_rate_constant_per_s": {"rev-vdW-DF2": [2.0, 3.8, 5.2], "r²SCAN+rVV10": [1.0, 3.1, 4.5], "optB88-vdW": [0.4, 2.5, 4.0], "RPBE": [-1.7, 0.8, 2.6], "range": [3.7, 3.0, 2.6], "range_without_RPBE": [1.6, 1.3, 1.2]}}, "from_the_gas": {"about": "Of an ideal gas that is trapped at every collision, and then either leaves or takes this step, on 15 sites a nm². It assumes a free way to where the path begins, which may be a ready hole in the layer, so the real chance may be orders of magnitude lower.", "collisions_per_site_and_s_at_10_Pa": [4900.0, 4500.0, 4100.0], "log10_chance_per_collision_if_the_way_in_is_free": {"rev-vdW-DF2": [0.0, 0.0, 0.0], "r²SCAN+rVV10": [0.0, 0.0, 0.0], "optB88-vdW": [0.0, 0.0, 0.0], "RPBE": [-20.8, -18.7, -17.1], "range": [20.8, 18.7, 17.1], "range_without_RPBE": [0.0, 0.0, 0.0]}}}, "in_rev-vdW-DF2": {"apart": {"Ru(dmbd)(CO)3*": "Ru to 4 Ru; C to 2 Ru (×2); O to 1 Ru; C to 1 Ru; O to 2 Ru"}, "along_the_path": {"before": {"eV_against_the_top_on_the_structures_mesh": -0.6, "parting_C6–H7_Å": 1.13, "bonded": "Ru to 5 Ru; C to 1 Ru (×3); O to 1 Ru (×2); C to 3 Ru"}, "top": {"eV_against_the_top_on_the_structures_mesh": 0.0, "parting_C6–H7_Å": 1.59, "bonded": "Ru to 5 Ru; C to 2 Ru; C to 1 Ru (×3); H to 1 Ru; O to 1 Ru (×2); C to 3 Ru"}, "after": {"eV_against_the_top_on_the_structures_mesh": -0.46, "parting_C6–H7_Å": 2.39, "bonded": "Ru to 5 Ru; C to 2 Ru; C to 1 Ru (×3); H to 3 Ru; O to 1 Ru (×2); C to 3 Ru"}}, "at_the_top": {"bonds_to_the_slab_Å": {"Ru1–Ru(s)": [2.71, 2.77, 2.82, 2.88, 2.96], "C2–Ru(s)": [2.17, 2.52], "C6–Ru(s)": [2.29], "H7–Ru(s)": [1.66], "C18–Ru(s)": [2.0], "O19–Ru(s)": [2.32], "C20–Ru(s)": [2.06, 2.37, 2.49], "O21–Ru(s)": [2.17], "C22–Ru(s)": [1.96]}, "own_bonds_Å": {"Ru1–C5": 2.32, "C2–C5": 1.48, "C5–C6": 1.49, "Ru1–C10": 2.25, "C5–C10": 1.46, "Ru1–C11": 2.27, "C10–C11": 1.41, "C10–C14": 1.5, "Ru1–C18": 2.06, "C18–O19": 1.22, "Ru1–C20": 2.06, "C20–O21": 1.24, "Ru1–C22": 2.23, "C22–O23": 1.17}, "bader_charge_e": -1.01, "bader_charges_e": {"Ru1": 0.51, "C2": -0.21, "C5": -0.07, "C6": -0.17, "C10": -0.04, "C11": -0.11, "C14": 0.04, "C18": 0.6, "O19": -1.1, "C20": 0.44, "O21": -1.08, "C22": 0.79, "O23": -1.08}, "work_function_eV": {"the_layer_alone": 5.87, "with_it": 5.41}, "wavenumbers_cm-1": "947i 73 99 102 126 134 154 160 163 193 194 218 229 267 293 311 316 332 341 352 379 386 410 414 420 432 438 473 479 505 507 544 564 604 695 711 781 822 887 968 977 991 1009 1018 1092 1100 1178 1203 1314 1349 1371 1391 1416 1434 1440 1445 1489 1569 1843 1850 2677 2948 2979 3004 3011 3046 3060 3082 3149", "to_the_nearest_spectators_Å": ["H8–O(l) 2.25", "H7–O(l) 2.52", "C22–O(l) 2.70"], "structure_Å": "Ru1 0.00 0.00 0.94; C2 -2.57 -1.53 1.48; H3 -3.21 -2.41 1.79; H4 -3.02 -0.67 2.00; C5 -1.16 -1.79 1.85; C6 -0.62 -3.12 1.44; H7 0.26 -2.92 0.13; H8 -1.29 -3.94 1.73; H9 0.37 -3.35 1.85; C10 -0.51 -1.01 2.89; C11 -0.87 0.35 3.01; H12 -1.88 0.71 2.81; H13 -0.29 0.96 3.70; C14 0.45 -1.59 3.89; H15 1.22 -0.85 4.17; H16 0.95 -2.51 3.57; H17 -0.13 -1.82 4.79; C18 1.69 -1.16 1.17; O19 2.27 -2.10 1.68; C20 -1.65 1.12 0.45; O21 -2.58 1.71 1.03; C22 1.32 1.63 1.70; O23 1.79 1.78 2.77; Ru(s) -0.95 1.24 -1.48; Ru(s) 0.34 -1.13 -1.62; Ru(s) -2.29 -1.04 -0.61; Ru(s) 1.05 2.35 -0.10; Ru(s) 2.43 0.02 -0.26; Ru(s) -3.61 -3.23 -0.05; Ru(s) -1.03 -3.40 -0.79; Ru(s) 3.63 -2.37 -0.19; Ru(s) -3.59 1.41 -0.87; O(l) -3.36 -4.63 1.18; O(l) 1.86 -4.84 -0.13; O(l) 1.48 4.13 0.69"}}, "notes": ["Ru(dmbd)(CO)3* is bound differently on the clean face (Ru to 5 Ru; C to 2 Ru (×2); C to 1 Ru (×2); O to 1 Ru (×2)), so the two faces' values are of unlike states.", "The two faces' tops are bound in unlike ways, so their difference includes a change of path."], "doubts": ["Some of these results are doubtful; see the notes after them."], "notes_on_the_results": {"doubts": ["On PET-MAD 18 of 112 starts of Ru(dmbd)(CO)3* on the clean face broke up, so it may split as it lands. Its state is only the lowest that stayed whole."]}, "run_times": ["a search for a fragment's layers with the learned potential PET-MAD (140 atoms): 4,876 s on 16 vCPUs (AMD EPYC).", "anneals by molecular dynamics, and relaxations with a learned potential, and not DFT (110 atoms): 48 s on one shared H100.", "relaxations with a learned potential, and not DFT (110 atoms): 1 s on one shared H100.", "rev-vdW-DF2 relaxation of a slab in our DFT code, 5 runs (110 atoms): 116 to 188 s each on 16 vCPUs (AMD EPYC).", "rev-vdW-DF2 single point on a slab in our DFT code, with a search for lower electronic states, 4 runs (110 to 133 atoms): 81 to 1,105 s each on 16 vCPUs (AMD EPYC, Intel Xeon).", "a search for a fragment's poses with the learned potential PET-MAD (123 atoms): 3,363 s on 16 vCPUs (Intel Xeon).", "a search for a step's saddles with the learned potential PET-MAD, 3 runs (123 to 133 atoms): 428 to 2,852 s each on 16 vCPUs (AMD EPYC).", "a search for a fragment's poses among spectators with the learned potential PET-MAD (133 atoms): 1,035 s on 16 vCPUs (AMD EPYC).", "rev-vdW-DF2 search for a saddle and its ends in our DFT code, with the learned potential PET-MAD choosing the steps (133 atoms): 2,260 s on 16 vCPUs (AMD EPYC).", "r²SCAN+rVV10 single point on a slab in our DFT code, with a search for lower electronic states, 2 runs (110 to 133 atoms): 335 to 455 s each on 16 vCPUs (AMD EPYC).", "optB88-vdW single point on a slab in our DFT code, with a search for lower electronic states, 2 runs (110 to 133 atoms): 96 to 135 s each on 16 vCPUs (AMD EPYC, Intel Xeon).", "RPBE single point on a slab in our DFT code, with a search for lower electronic states, 2 runs (110 to 133 atoms): 61 to 81 s each on 16 vCPUs (AMD EPYC).", "rev-vdW-DF2 force constants of an adsorbate by finite differences in our DFT code, 4 runs (133 atoms): 1,562 to 3,303 s each on 16 vCPUs (AMD EPYC, Intel Xeon)."]}